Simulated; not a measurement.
{"material": "amorphous SiO₂/largely crystalline HfO₂ with an oxide layer of 75% Po and 25% Ta", "family": "dipole layers between amorphous silica and largely crystalline hafnia", "design": {"dopant": "Po", "codopant": "Ta", "share": 25}, "added_cations_1e14_per_cm2": {"Po": 5.44, "Ta": 1.81}, "method": "Learned potentials made this structure. NEP89 quenched the two films, and PET-MAD relaxed them, and then, with every mass set to 25 u, melted the middle of the stack at 5000 K, held it at 3200 K for 4.5 ps, cooled it to 1400 K in 9 ps and then to 100 K, and relaxed it. r²SCAN at 500 eV (PAW, Γ point, dipole correction) then relaxed it for up to 12 steps, towards 0.12 eV/Å. Atoms tagged 0 stayed where the potentials put them, and those tagged 2 moved as one body. The undoped stacks' and crystalline oxides' values were calculated beforehand in the DFT code, with the same PAW files. A threshold shift is the vacuum step of a blank, which is the same stack with a layer of HfO₂, less this stack's.", "check_against_measurements": "This method missed its check: for six elements, differences between mean shifts were 0.32 V off, where 0.25 was allowed and predicting no change gives 0.44. That supports a large change's direction, and not its size. The other quantities are unchecked. No measured shift was compared for Po.", "limits": "There is no silicon channel, gate metal or fixed charge, and the layer was put at the interface by hand. The potentials have no explicit long-range electrostatics. PET-MAD's energies favour large dipoles more than r²SCAN's do, so it probably exaggerates differences between layers. The slab's free faces can set its gap. The melt's height is fixed by an assumed volume for each oxide, which the added thickness mostly repeats.", "note": "This is one small glass. Its step scatters from glass to glass by 0.6 to 1.2 V, depending on the layer, so only the mean of many is a prediction. A state's shares are as the DFT code divides it among the atoms, and another division would give other shares.", "zero_of_the_shifts": "The blank only adds HfO₂ to HfO₂, which should shift nothing, yet its vacuum step lies 0.26 ± 0.05 V from that of the stack with no layer, for an unknown cause. So the zero of these shifts is unsure by about that much, and those from the blank were mostly more negative than the measured ones.", "threshold_shift_of_all_cells_V": {"mean": -0.857, "standard_error": 0.063, "cells": 126, "mean_from_the_stack_with_no_layer": -0.587}, "r2SCAN": {"vacuum_step_hafnia_less_silica_eV": -0.365, "slab_gap_eV": 2.518, "highest_filled_state_shares": {"O": 0.95, "Si": 0.0, "Hf": 0.05, "Ta": 0.0, "Po": 0.0}, "lowest_empty_state_shares": {"O": 0.45, "Si": 0.01, "Hf": 0.02, "Ta": 0.03, "Po": 0.49}, "threshold_shift_V": -1.476, "largest_force_left_eV_per_angstrom": 0.076, "dopants": {"Po": {"effective_coordination_number": 3.65, "oxygen_bond_angstrom": 2.075, "share_of_its_oxygens_on_Si": 0.3, "share_of_its_oxygens_on_Hf": 0.5}, "Ta": {"effective_coordination_number": 5.37, "oxygen_bond_angstrom": 1.96, "share_of_its_oxygens_on_Si": 0.0, "share_of_its_oxygens_on_Hf": 0.82}}, "Si_O_Si_bridges": 44, "oxygens_on_one_Si": 8, "O_O_bonds": 0}, "structure_from_the_learned_potentials": {"cell_angstrom": [10.5, 10.5, 30.0], "elements": "O Si O Si O O Si Si O Si O Si O O O O Si O O O O Si Si O O O Si O O O O O Si O O O O Si O O O O Si O O Si Si Si O O O Si O O Si O O O O O O Si Si O O O O O Si Si Si Si O Hf O O Hf O O O Hf Hf O O O Hf O Hf O Hf O O Hf O O O O Hf O O O O O Hf Hf O O Hf Hf O O Hf Hf O Hf O O Hf O O O O O O O O Hf O Hf O Hf O O O O O O Hf O O O Hf Hf Hf O O O O Ta O Po O O O Po O O Po O O O O O O O Po Po Po Ta", "tags": "0011100001111100010101111001100101010111011010111111001101100000000000111122222221121211112122221211111121212222222221211112222111221212111121111111111111111111111111111", "positions_angstrom": [[10.264, 2.8, 5.551], [2.263, 7.018, 7.095], [9.004, 7.927, 15.091], [7.041, 0.65, 12.509], [3.322, 7.572, 11.273], [3.798, 2.827, 8.34], [10.419, 5.594, 7.591], [8.931, 3.667, 6.06], [3.517, 6.931, 6.092], [4.53, 8.549, 11.612], [5.107, 1.639, 10.101], [3.69, 2.37, 9.884], [7.157, 5.592, 12.625], [4.516, 9.653, 10.464], [2.628, 7.058, 8.676], [5.298, 7.05, 7.916], [6.586, 6.3, 8.508], [7.628, 10.085, 13.554], [7.691, 7.498, 8.573], [8.873, 6.646, 10.768], [1.378, 5.684, 6.912], [2.013, 5.273, 14.574], [4.064, 0.331, 13.459], [9.156, 2.483, 10.062], [0.826, 10.252, 11.247], [4.754, 1.205, 6.399], [3.985, 2.627, 6.736], [6.922, 0.073, 10.971], [3.166, 6.15, 15.398], [5.816, 10.239, 8.369], [1.142, 0.468, 6.181], [4.215, 9.249, 13.027], [9.658, 3.0, 8.621], [2.783, 0.978, 12.676], [2.437, 2.69, 6.187], [0.406, 2.098, 12.022], [10.167, 6.987, 8.367], [6.065, 6.107, 11.523], [3.594, 3.415, 11.107], [5.494, 1.058, 13.031], [7.506, 3.908, 5.273], [0.947, 7.88, 10.461], [5.671, 0.15, 9.931], [3.308, 9.922, 7.491], [9.494, 4.179, 12.134], [5.055, 7.336, 6.329], [0.454, 9.361, 9.972], [9.051, 7.533, 9.44], [6.307, 5.682, 9.984], [8.118, 1.925, 12.427], [9.371, 9.094, 9.766], [3.238, 4.856, 11.694], [1.452, 8.335, 6.587], [1.031, 9.946, 8.588], [2.26, 7.008, 10.211], [2.355, 1.49, 10.144], [5.306, 8.948, 6.105], [2.233, 5.444, 10.557], [7.623, 5.435, 21.073], [5.923, 6.235, 5.463], [10.247, 4.506, 8.773], [1.723, 9.815, 7.166], [6.281, 4.722, 6.035], [6.855, 5.044, 7.524], [4.933, 3.802, 6.107], [8.547, 2.899, 7.442], [9.44, 5.187, 6.37], [0.447, 2.175, 8.036], [0.943, 2.064, 6.466], [4.836, 10.209, 7.064], [1.622, 1.123, 11.549], [9.406, 2.632, 11.67], [5.374, 6.457, 18.698], [9.056, 1.488, 17.386], [0.663, 6.348, 24.663], [0.658, 8.79, 24.725], [9.412, 2.402, 24.302], [2.409, 6.397, 22.704], [4.158, 6.347, 24.662], [2.41, 1.15, 22.72], [2.409, 7.643, 24.294], [9.174, 1.546, 20.575], [4.234, 7.778, 20.9], [9.409, 9.122, 22.912], [8.706, 5.141, 14.766], [5.912, 2.402, 24.302], [4.278, 5.252, 20.994], [6.125, 1.222, 20.437], [9.652, 5.421, 19.036], [3.999, 9.176, 19.52], [5.906, 6.401, 22.704], [0.692, 6.265, 14.672], [0.662, 4.985, 23.186], [2.41, 3.868, 22.905], [7.661, 8.79, 24.727], [0.66, 3.547, 24.721], [7.744, 10.402, 21.027], [9.41, 7.646, 24.295], [9.647, 8.067, 18.725], [4.14, 0.031, 21.031], [5.883, 7.979, 15.207], [0.806, 10.44, 21.111], [0.627, 2.577, 20.755], [9.301, 6.664, 20.524], [4.16, 10.237, 23.203], [7.635, 1.067, 18.877], [9.413, 6.398, 22.708], [2.378, 6.606, 20.65], [7.661, 10.238, 23.205], [5.912, 3.873, 22.907], [7.661, 1.105, 24.68], [2.41, 2.4, 24.303], [0.66, 10.237, 23.203], [9.414, 3.868, 22.903], [7.663, 4.984, 23.184], [0.663, 1.103, 24.679], [4.158, 8.788, 24.723], [2.309, 1.369, 20.597], [4.161, 1.102, 24.678], [8.084, 2.846, 16.255], [2.366, 7.948, 19.153], [2.322, 2.677, 18.811], [9.616, 2.773, 18.883], [5.911, 9.126, 22.915], [7.664, 3.547, 24.717], [5.911, 1.154, 22.72], [5.909, 7.644, 24.294], [5.848, 9.752, 19.04], [7.952, 9.451, 18.904], [2.318, 5.128, 19.296], [4.16, 4.984, 23.186], [2.409, 9.123, 22.912], [7.576, 7.844, 20.246], [9.411, 1.149, 22.722], [0.566, 7.753, 20.898], [7.658, 6.35, 24.658], [3.628, 0.163, 15.014], [0.74, 9.19, 19.472], [0.61, 5.236, 21.065], [2.418, 10.476, 19.066], [4.159, 3.545, 24.719], [1.776, 2.759, 16.685], [7.423, 9.304, 15.385], [6.003, 6.602, 20.641], [6.257, 5.28, 16.329], [7.501, 2.536, 20.953], [3.84, 2.548, 16.428], [0.394, 1.417, 16.599], [0.494, 4.106, 19.347], [8.543, 10.086, 16.871], [9.165, 6.047, 12.783], [5.273, 1.996, 18.651], [4.704, 5.439, 12.045], [9.796, 0.114, 19.078], [7.096, 3.98, 14.998], [0.788, 4.296, 17.422], [4.074, 2.566, 20.804], [4.652, 0.793, 17.001], [4.09, 8.245, 17.099], [1.778, 3.779, 15.013], [6.289, 0.5, 15.902], [1.13, 8.25, 16.638], [2.382, 5.122, 13.015], [5.918, 7.72, 11.645], [7.244, 7.992, 17.376], [10.047, 6.856, 16.447], [2.849, 8.248, 15.485], [4.1, 3.862, 19.244], [5.762, 7.029, 16.898]]}, "structure_after_r2SCAN": {"cell_angstrom": [10.5, 10.5, 30.0], "elements": "O Si O Si O O Si Si O Si O Si O O O O Si O O O O Si Si O O O Si O O O O O Si O O O O Si O O O O Si O O Si Si Si O O O Si O O Si O O O O O O Si Si O O O O O Si Si Si Si O Hf O O Hf O O O Hf Hf O O O Hf O Hf O Hf O O Hf O O O O Hf O O O O O Hf Hf O O Hf Hf O O Hf Hf O Hf O O Hf O O O O O O O O Hf O Hf O Hf O O O O O O Hf O O O Hf Hf Hf O O O O Ta O Po O O O Po O O Po O O O O O O O Po Po Po Ta", "tags": "0011100001111100010101111001100101010111011010111111001101100000000000111122222221121211112122221211111121212222222221211112222111221212111121111111111111111111111111111", "positions_angstrom": [[10.264, 2.8, 5.551], [2.263, 7.018, 7.095], [9.218, 7.793, 14.958], [7.131, 0.556, 12.46], [3.365, 7.558, 11.233], [3.798, 2.827, 8.34], [10.419, 5.594, 7.591], [8.931, 3.667, 6.06], [3.517, 6.931, 6.092], [4.568, 8.53, 11.586], [5.155, 1.653, 10.088], [3.731, 2.374, 9.884], [7.229, 5.641, 12.641], [4.543, 9.686, 10.489], [2.628, 7.058, 8.676], [5.298, 7.05, 7.916], [6.586, 6.3, 8.508], [7.761, 9.93, 13.408], [7.691, 7.498, 8.573], [8.891, 6.654, 10.78], [1.378, 5.684, 6.912], [2.198, 5.176, 14.55], [4.14, 0.271, 13.453], [9.19, 2.413, 10.045], [0.896, 10.221, 11.248], [4.754, 1.205, 6.399], [3.985, 2.627, 6.736], [6.985, 0.06, 10.903], [3.384, 6.049, 15.346], [5.816, 10.239, 8.369], [1.142, 0.468, 6.181], [4.25, 9.182, 13.024], [9.658, 3.0, 8.621], [2.862, 0.933, 12.669], [2.437, 2.69, 6.187], [0.463, 2.064, 12.022], [10.167, 6.987, 8.367], [6.141, 6.116, 11.523], [3.666, 3.417, 11.103], [5.591, 0.954, 13.01], [7.506, 3.908, 5.273], [0.966, 7.856, 10.474], [5.699, 0.16, 9.922], [3.308, 9.922, 7.491], [9.482, 4.132, 12.033], [5.055, 7.336, 6.329], [0.478, 9.341, 9.977], [9.052, 7.528, 9.449], [6.345, 5.668, 9.981], [8.188, 1.852, 12.435], [9.396, 9.086, 9.78], [3.312, 4.867, 11.664], [1.452, 8.335, 6.587], [1.031, 9.946, 8.588], [2.277, 6.987, 10.207], [2.405, 1.487, 10.154], [5.306, 8.948, 6.105], [2.286, 5.419, 10.522], [7.942, 5.213, 20.897], [5.923, 6.235, 5.463], [10.247, 4.506, 8.773], [1.723, 9.815, 7.166], [6.281, 4.722, 6.035], [6.855, 5.044, 7.524], [4.933, 3.802, 6.107], [8.547, 2.899, 7.442], [9.44, 5.187, 6.37], [0.447, 2.175, 8.036], [0.943, 2.064, 6.466], [4.836, 10.209, 7.064], [1.686, 1.092, 11.558], [9.458, 2.573, 11.648], [5.643, 6.287, 18.556], [9.343, 1.304, 17.244], [0.989, 6.113, 24.501], [0.984, 8.554, 24.562], [9.739, 2.167, 24.14], [2.735, 6.162, 22.542], [4.484, 6.112, 24.499], [2.736, 0.914, 22.558], [2.735, 7.408, 24.131], [9.508, 1.326, 20.433], [4.558, 7.565, 20.756], [9.735, 8.887, 22.749], [8.833, 4.956, 14.656], [6.238, 2.166, 24.14], [4.611, 5.027, 20.822], [6.454, 1.042, 20.319], [9.986, 5.242, 18.859], [4.321, 8.932, 19.36], [6.232, 6.166, 22.541], [0.867, 6.105, 14.726], [0.988, 4.749, 23.024], [2.736, 3.632, 22.743], [7.987, 8.555, 24.564], [0.986, 3.311, 24.559], [8.055, 10.178, 20.85], [9.736, 7.41, 24.132], [9.942, 7.892, 18.482], [4.472, -0.182, 20.845], [6.044, 7.854, 15.097], [1.14, 10.225, 20.928], [0.969, 2.37, 20.586], [9.602, 6.429, 20.389], [4.486, 10.001, 23.04], [7.94, 0.87, 18.745], [9.739, 6.162, 22.545], [2.684, 6.385, 20.496], [7.987, 10.002, 23.042], [6.238, 3.637, 22.745], [7.987, 0.869, 24.517], [2.737, 2.164, 24.14], [0.986, 10.001, 23.041], [9.74, 3.632, 22.741], [7.99, 4.749, 23.022], [0.99, 0.867, 24.517], [4.484, 8.553, 24.56], [2.649, 1.149, 20.44], [4.487, 0.867, 24.516], [8.286, 2.672, 16.171], [2.682, 7.718, 19.011], [2.65, 2.438, 18.629], [9.896, 2.585, 18.743], [6.237, 8.891, 22.753], [7.99, 3.312, 24.555], [6.237, 0.918, 22.558], [6.235, 7.409, 24.131], [6.139, 9.532, 18.786], [8.228, 9.262, 18.756], [2.641, 4.893, 19.152], [4.486, 4.748, 23.024], [2.735, 8.887, 22.749], [7.894, 7.62, 20.071], [9.737, 0.913, 22.559], [0.852, 7.54, 20.693], [7.984, 6.114, 24.495], [3.721, 0.104, 15.008], [1.062, 8.993, 19.286], [0.92, 5.014, 20.896], [2.756, 10.257, 18.88], [4.486, 3.31, 24.556], [2.097, 2.562, 16.519], [7.616, 9.148, 15.246], [6.319, 6.384, 20.505], [6.417, 5.07, 16.162], [7.842, 2.323, 20.83], [4.216, 2.461, 16.327], [0.662, 1.266, 16.413], [0.805, 3.886, 19.188], [8.755, 9.91, 16.725], [9.243, 5.965, 12.773], [5.622, 1.825, 18.535], [4.777, 5.444, 12.037], [10.108, -0.083, 18.906], [7.28, 3.743, 14.898], [1.116, 4.079, 17.269], [4.376, 2.376, 20.659], [4.943, 0.681, 16.92], [4.353, 8.106, 17.039], [2.146, 3.631, 14.876], [6.496, 0.356, 15.73], [1.357, 8.146, 16.581], [2.441, 5.172, 12.958], [5.967, 7.73, 11.592], [7.557, 7.707, 17.19], [10.221, 6.818, 16.432], [3.091, 8.107, 15.464], [4.405, 3.659, 19.095], [6.01, 6.83, 16.757]]}, "run_times": ["melt and quench of 2 cells with the learned potential PET-MAD, 64 runs (169 atoms): 2,143 to 4,948 s each on 4 vCPUs (AMD EPYC, Intel Xeon).", "r²SCAN relaxation, 128 runs (169 atoms): 543 to 2,041 s each on 16 vCPUs (AMD EPYC, Intel Xeon).", "HSE06 single point, 4 runs (169 atoms): 779 to 1,603 s each on 16 vCPUs (AMD EPYC)."]}